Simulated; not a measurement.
{"formula": "CaPb3Cl4F4", "space_group": "P4mm", "property": "relaxed structure and formation energy", "method": {"name": "r²SCAN", "program": "dft", "known_error": "On oxides and halides in our tests, it missed measured formation enthalpies by 0.07 eV per atom and volumes by 1% on average. Its competing phases and elements may have used any of our builds. Put on one zero, their energies agreed within 0.13 meV per atom in nine of ten, but about one magnetic run in fifty ended in another state."}, "notes": ["A learned potential took the relaxation's first steps, and DFT finished it. No distortion of lower symmetry was looked for, except any that an order of spins or orbitals brings, so the crystal may be unstable against one.", "The values with spin–orbit coupling rest on a further run, with no atom moved. All the others leave it out. In our tests on four compounds of Pb, formation energies lay 0.12 eV per atom below measured enthalpies on average without the coupling, and 0.03 below with it.", "The hull is built from a list of measured and predicted phases of these elements, in the same method. Most of those were relaxed by a learned potential and then loosely by DFT, which in a few left the potential's cell as it was.", "Without spin–orbit coupling, which lowers free atoms of Tl, Pb, Bi and Po, the cohesive energy is too high.", "A label such as Pb1 counts that element's sites, in the structure's order.", "The formation energy is relative to fcc Ca, fcc Pb, Cl₂ molecules and F₂ molecules.", "Our list of phases has no other structure of this formula, so none was compared.", "Without spin–orbit coupling, the gap in r²SCAN of a halide of Tl or Pb is typically about 10% too narrow.", "With spin–orbit coupling a gap in r²SCAN is usually too narrow, so it needn't be nearer the real one than the gap without."], "values": {"formation_energy_eV_per_atom": -2.398, "energy_above_hull_meV_per_atom": 30, "cohesive_energy_eV_per_atom": 4.0, "band_gap_eV": 4.16, "gap_is_direct": false, "least_direct_gap_eV": 4.25, "density_g_per_cm3": 6.2, "volume_Å3_per_atom": 19.63, "magnetic_order": "none", "formation_energy_with_spin_orbit_eV_per_atom": -2.307, "band_gap_with_spin_orbit_eV": 3.78, "least_direct_gap_with_spin_orbit_eV": 3.88, "dimensions_of_bonding": 3, "is_polar": true, "nearest_neighbours_Å": {"Ca–F": 2.38, "Pb–F": 2.52, "Ca–Cl": 3.06, "Pb–Cl": 3.06}, "neighbours": {"Ca": "4 F at 2.38 Å and 5 Cl (4 at 3.06 and 1 at 3.07 Å)", "Pb1, Pb2 and Pb3": "4 F at 2.52 to 2.54 Å and 5 Cl at 3.06 to 3.33 Å [more Cl from 3.82 Å]", "Cl1 and Cl3": "5 Pb at 3.06 to 3.33 Å", "Cl2": "4 Pb at 3.07 Å and 1 Ca at 3.07 Å", "Cl4": "4 Ca at 3.06 Å and 1 Pb at 3.10 Å", "F1": "2 Ca at 2.38 Å and 2 Pb at 2.53 Å", "F2": "4 Pb (2 at 2.52 and 2 at 2.54 Å)"}, "shortest_distances_of_other_pairs_Å": {"Ca–Pb": 3.98}, "lowest_mixture_of_other_formulas": [{"formula": "PbClF", "space_group": "P4/nmm", "share_of_atoms": 0.5, "formation_energy_eV_per_atom": -2.035, "structure_is_from": "the Materials Project"}, {"formula": "CaF2", "space_group": "Fm-3m", "share_of_atoms": 0.25, "formation_energy_eV_per_atom": -4.245, "structure_is_from": "the Materials Project"}, {"formula": "PbCl2", "space_group": "Pnma", "share_of_atoms": 0.25, "formation_energy_eV_per_atom": -1.399, "structure_is_from": "the Materials Project"}], "energy_above_that_mixture_meV_per_atom": 30}, "structure": {"cell": {"a": 4.056, "c": 14.319}, "sites": [["Ca", "1a", 0, 0, 0], ["Pb", "1a", 0, 0, 0.4987], ["Pb", "1b", 0.5, 0.5, 0.1925], ["Pb", "1b", 0.5, 0.5, 0.7093], ["Cl", "1a", 0, 0, 0.2663], ["Cl", "1a", 0, 0, 0.7854], ["Cl", "1b", 0.5, 0.5, 0.4213], ["Cl", "1b", 0.5, 0.5, 0.9257], ["F", "2c", 0.5, 0, 0.0868], ["F", "2c", 0.5, 0, 0.6029]], "relaxed_in": "r²SCAN", "before_relaxation": {"source": "a calculated one, made by putting other elements into a structure from the Materials Project or the Crystallography Open Database and relaxing it with the learned potential PET-OMat", "space_group": "P4mm", "cell": {"a": 4.093, "c": 14.534}, "sites": [["Ca", "1a", 0, 0, 0], ["Pb", "1a", 0, 0, 0.4997], ["Pb", "1b", 0.5, 0.5, 0.1928], ["Pb", "1b", 0.5, 0.5, 0.7112], ["Cl", "1a", 0, 0, 0.2652], ["Cl", "1a", 0, 0, 0.7869], ["Cl", "1b", 0.5, 0.5, 0.4203], ["Cl", "1b", 0.5, 0.5, 0.9241], ["F", "2c", 0.5, 0, 0.086], ["F", "2c", 0.5, 0, 0.6035]]}}, "notes_on_the_results": {"notes": ["Through its 5 Cl and 4 F, Ca shares faces with 4 Ca, edges with 8 Pb, and corners with 4 Ca. Through its 5 Cl and 4 F, Pb1 shares faces with 4 Pb, edges with 8 Pb, and corners with 4 Pb. Through their 5 Cl and 4 F, Pb2 and Pb3 each share faces with 4 Pb, edges with 4 Ca and 4 Pb, and corners with 4 Pb.", "No moments survive from a start with parallel spins.", "The band gap is indirect, from a point near k = (0.43, 0, 0.5) to Γ. The least direct gap lies at Γ. Here k is in the reciprocal axes of the conventional cell."]}, "run_times": {"relaxation_and_ground_state": ["The learned potential PET-MAD, first guess at the structure, which DFT may not use (12 atoms): 10 s on 4 vCPUs (AMD EPYC).", "r²SCAN single point, 2 runs (12 atoms): 9 s (32 k-points) and 13 s (36 k-points, spin-polarised) on 4 vCPUs (Intel Xeon).", "r²SCAN relaxation (12 atoms, 36 k-points, 7 steps): 22 s on 4 vCPUs (Intel Xeon).", "r²SCAN relaxation (12 atoms, 243 k-points, 2 steps): 4 s on 16 vCPUs (AMD EPYC).", "r²SCAN single point with band energies, 2 runs (12 atoms, 36 k-points): 13 s (bands at 10 k-points) and 21 s (bands at 43 k-points) on 4 vCPUs (Intel Xeon).", "r²SCAN+SOC single point with band energies, 2 runs (12 atoms, 32 k-points): 10 s (bands at 11 k-points) and 11 s (with a search for the band edges over many further k-points) on 16 vCPUs.", "Together these used 13 vCPU-minutes."]}}